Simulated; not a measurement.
{"formula": "TaWSe4", "space_group": "P-6m2", "property": "relaxed structure and formation energy", "method": {"name": "r²SCAN+rVV10", "program": "our DFT code", "known_error": "On layered crystals in our tests, it missed measured formation enthalpies by 0.08 eV per atom and volumes by 1.9% on average. Its competing phases and elements may have used any of our builds. Put on one zero, their energies agreed within 0.13 meV per atom in nine of ten, but about one magnetic run in fifty ended in another state."}, "notes": ["A learned potential took the relaxation's first steps, and DFT finished it. No distortion of lower symmetry was looked for, except any that an order of spins or orbitals brings, so the crystal may be unstable against one.", "The values with spin–orbit coupling rest on a further run, with no atom moved and the spins started along c. All the others leave it out. In our tests on six compounds, our DFT code and VASP differed by 0.01 eV per atom on average in the coupling's effect on the formation energy.", "The hull is built from a list of measured and predicted phases of these elements, in the same method. Most of those were relaxed by a learned potential and then loosely by DFT, which in a few left the potential's cell as it was.", "In our tests the cohesive energies of 22 transition metals missed by 0.4 eV per atom on average, and a compound carries its elements' errors in proportion.", "The states at the Fermi level are averaged over about 0.1 eV.", "A label such as Se1 counts that element's sites, in the structure's order.", "Through its 6 Se, Ta shares edges with 6 Ta. Through its 6 Se, W shares edges with 6 W.", "The formation energy is relative to bcc Ta, bcc W and trigonal Se.", "The relaxed crystal is itself among the listed phases, one from the Materials Project.", "The magnetic orders were compared without spin–orbit coupling, which is strong on Ta, and can change which is lowest."], "caution": "Some of these results are doubtful; see the notes after them.", "structure": {"cell": {"a": 3.381, "c": 13.038}, "sites": [["Ta", "1a", 0, 0, 0], ["W", "1b", 0, 0, 0.5], ["Se", "2h", "1/3", "2/3", 0.1295], ["Se", "2i", "2/3", "1/3", 0.3746]], "relaxed_in": "r²SCAN+rVV10", "before_relaxation": {"source": "a calculated one from the Materials Project", "space_group": "P-6m2", "cell": {"a": 3.403, "c": 13.575}, "sites": [["Ta", "1a", 0, 0, 0], ["W", "1b", 0, 0, 0.5], ["Se", "2h", "1/3", "2/3", 0.126], ["Se", "2i", "2/3", "1/3", 0.3781]]}}, "values": {"formation_energy_eV_per_atom": -0.758, "energy_above_hull_meV_per_atom": 19, "cohesive_energy_eV_per_atom": 5.35, "band_gap_eV": 0.0, "states_at_fermi_level_per_eV_per_atom": 0.26, "unenhanced_sommerfeld_coefficient_mJ_per_K2_per_mol_of_atoms": 0.62, "density_g_per_cm3": 8.76, "volume_Å3_per_atom": 21.51, "magnetic_order": "ferromagnetic", "kind_of_order_is_decided_in_this_method": false, "net_moment_μB_per_formula_unit": 0.7, "formation_energy_with_spin_orbit_eV_per_atom": -0.744, "band_gap_with_spin_orbit_eV": 0.0, "states_at_fermi_level_with_spin_orbit_per_eV_per_atom": 0.32, "dimensions_of_bonding": 2, "is_polar": false, "nearest_neighbours_Å": {"W–Se": 2.55, "Ta–Se": 2.58}, "neighbours": {"Ta": "6 Se at 2.58 Å and 6 Ta at 3.38 Å [TaSe₆ trigonal prism]", "W": "6 Se at 2.55 Å and 6 W at 3.38 Å [WSe₆ trigonal prism]", "Se1": "3 Ta at 2.58 Å", "Se2": "3 W at 2.55 Å"}, "lowest_mixture_of_other_formulas": [{"formula": "TaSe2", "space_group": "P6_3/mmc", "share_of_atoms": 0.5, "formation_energy_eV_per_atom": -0.938, "structure_is_from": "the Materials Project"}, {"formula": "WSe2", "space_group": "P6_3/mmc", "share_of_atoms": 0.5, "formation_energy_eV_per_atom": -0.614, "structure_is_from": "the Materials Project"}], "energy_above_that_mixture_meV_per_atom": 18}, "measured": ["Measured on W0.50Ta0.50Se2 (alloy, CdCl2 type, R-3m): density 8.999 g/cm³ (powder, X-ray density)."], "notes_on_the_results": {"notes": ["The strongest bonds, judged by their lengths, form layers, and the shortest contact between those is Se–Se at 3.74 Å.", "The crystal lies 19 meV per atom above another structure of this formula, one from our own calculations in space group Pm. That structure has a formation energy of −0.776 eV per atom and 21.3 Å³ per atom, and is listed with 12 atoms in its primitive cell. On its own mesh of k-points, that structure's gap is zero in r²SCAN+rVV10.", "The magnetic order is undecided, since the lowest states are too close to rank with confidence. DFT often gives a metal weak moments that the real one lacks, so this one's may not be real.", "Its electrons could fill whole bands, but these overlap the next by at least 0.84 eV."]}, "run_times": {"relaxation_and_ground_state": ["Our DFT code, r²SCAN+rVV10 single point, 7 runs (6 atoms): from 11 s (363 k-points, light settings) to 30 s (484 k-points, spin-polarised, light settings) on 4 vCPUs (AMD EPYC), summing to 2.3 min.", "Our DFT code, r²SCAN+rVV10 single point, 4 runs (spin-polarised, light settings): from 15 s (12 atoms, 242 k-points) to 32 s (24 atoms, 121 k-points) on 16 vCPUs (AMD EPYC), summing to 96 s.", "Our DFT code, r²SCAN+rVV10 relaxation, 3 runs (spin-polarised): from 21 s (6 atoms, 363 k-points, 7 steps) to 39 s (12 atoms, 450 k-points, 4 steps) on 16 vCPUs (AMD EPYC), summing to 87 s.", "Our DFT code, r²SCAN+rVV10 single point with band energies (6 atoms, 900 k-points, bands at 144 k-points, spin-polarised): 21 s on 16 vCPUs (AMD EPYC).", "Our DFT code, r²SCAN+rVV10 single point with density of states (6 atoms, 243 k-points, 1,944-point k-mesh for the density of states, spin-polarised): 14 s on 16 vCPUs (AMD EPYC).", "Our DFT code, r²SCAN+rVV10+SOC single point with density of states (6 atoms, 243 k-points, 1,944-point k-mesh for the density of states): 38 s on 16 vCPUs (AMD EPYC).", "Together these used 78 vCPU-minutes."]}}